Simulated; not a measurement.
{"formula": "CuZn2Ta2O8", "space_group": "C2/c", "property": "Bader charges", "method": {"name": "r²SCAN+U (U = 3 eV on Cu), with Bader's analysis of the density", "program": "our DFT code", "known_error": "In our tests on over 100 crystals, our DFT code's and VASP's mean charges of an element differed by 0.01 e in the median, and by about 0.3 e at most, in perchlorates, where our DFT code's match a calculation with all the electrons."}, "notes": ["Sites are numbered by element in the order of the structure's list, and are given only where an element's atoms differ by 0.05 e or more.", "A Bader charge is not an oxidation state: in a salt it's usually smaller, and in an alloy it also counts how the atoms share the space.", "Our own script averages the atoms' charges, and gives any maximum of the density on a bond between two like atoms of a non-metal or metalloid to those atoms.", "The values leave out spin–orbit coupling.", "The remaining notes are on the crystal's structure and ground state.", "In our tests on ten oxides and oxychlorides of divalent Cu, the gap in r²SCAN with a U missed measured ones by 0.4 eV on average, and was from 1.0 too narrow to 0.4 too wide.", "r²SCAN+U can choose the wrong magnetic order, or give one to a crystal that really has none."], "caution": "The crystal's structure or ground state is in some doubt; see the notes after the results.", "values": {"mean_charges_e": {"Cu": 1.35, "Zn": 1.37, "Ta": 2.99, "O": -1.26}, "charges_of_unlike_sites_e": {"O1": -1.18, "O2": -1.24, "O3": -1.32, "O4": -1.29}, "mean_basin_volumes_Å3": {"Cu": 9.2, "Zn": 9.3, "Ta": 9.3, "O": 12.4}}, "structure": {"cell": {"a": 19.033, "b": 5.93, "c": 5.162, "beta": 91.86}, "sites": [["Cu", "4e", 0, 0.1437, 0.25], ["Zn", "8f", 0.2207, 0.1533, 0.2392], ["Ta", "8f", 0.1149, 0.3403, 0.73], ["O", "8f", 0.0574, 0.1319, 0.5636], ["O", "8f", 0.0708, 0.3863, 0.0617], ["O", "8f", 0.181, 0.3992, 0.4374], ["O", "8f", 0.1922, 0.1443, 0.8645]], "relaxed_in": "r²SCAN+U (U = 3 eV on Cu)", "starting_structure": "a calculated one from the Materials Project"}, "ground_state": {"method": "r²SCAN+U", "program": "our DFT code", "energy_above_hull_meV_per_atom": 33, "magnetic_order": "ferromagnetic", "kind_of_order_is_decided_in_this_method": false}, "notes_on_the_results": {"notes": ["The remaining notes are on the crystal's structure and ground state.", "The magnetic order is undecided, since the lowest states are too close to rank with confidence.", "The gap depends on the order: in r²SCAN+U and on the same k-points, another state, with opposed spins and no net moment, has a gap that is 0.06 eV wider."]}, "run_times": {"this_property": ["Our DFT code, r²SCAN+U single point with Bader charges (26 atoms, 128 k-points, spin-polarised): 51 s on 16 vCPUs (AMD EPYC)."]}}